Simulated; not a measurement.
{"formula": "CuNb3O8", "space_group": "P2_1/c", "property": "relaxed structure and ground state", "method": {"name": "vdW-DF2", "program": "VASP 6.6.1", "in_general": "The crystal is relaxed with density functional theory in VASP, a plane-wave PAW code, using vdW-DF2, a nonlocal van der Waals functional, with spin. DFT starts from a learned potential's guess (PET-MAD or PET-OMat) where that lies near the starting structure, and from the starting structure too where the guess goes far. A few collinear magnetic orders are tried wherever a moment survives, and the relaxation keeps the starting symmetry unless such an order lowers it. All this is at 0 K, for perfectly ordered crystals, without zero-point energy, spin–orbit coupling or a Hubbard U. VASP gives the energies, forces and stresses, and our own optimiser moves the atoms and the cell, with the stress corrected for the finite cutoff."}, "values": {"volume_Å3_per_atom": 12.6, "density_g_per_cm3": 5.16, "formation_energy_eV_per_atom": -2.702, "band_gap_eV": 0.8, "least_direct_gap_eV": 0.86, "magnetic_order": "none"}, "structure": {"cell": {"a": 7.756, "b": 5.176, "c": 15.732, "beta": 106.69}, "sites": [["Cu", "4e", 0.224, 0.2421, 0.0743], ["Nb", "4e", 0.0162, 0.7411, 0.1656], ["Nb", "4e", 0.2522, 0.7461, 0.4234], ["Nb", "4e", 0.4953, 0.2373, 0.3328], ["O", "4e", -0.0032, 0.0609, 0.0994], ["O", "4e", 0.0819, 0.585, 0.7828], ["O", "4e", 0.146, 0.065, 0.4495], ["O", "4e", 0.2328, 0.607, 0.155], ["O", "4e", 0.2853, 0.0805, 0.8459], ["O", "4e", 0.3503, 0.6087, 0.5376], ["O", "4e", 0.4209, 0.0676, 0.2218], ["O", "4e", 0.4551, 0.5724, 0.8987]], "relaxed_in": "vdW-DF2", "starting_structure": "a calculated one from the Materials Project", "before_relaxation": {"space_group": "P2_1/c", "cell": {"a": 7.662, "b": 5.101, "c": 15.563, "beta": 107.17}, "sites": [["Cu", "4e", 0.2339, 0.2418, 0.0778], ["Nb", "4e", 0.0171, 0.7404, 0.1649], ["Nb", "4e", 0.2486, 0.7458, 0.4241], ["Nb", "4e", 0.492, 0.2355, 0.3327], ["O", "4e", 0.0027, 0.067, 0.0993], ["O", "4e", 0.0844, 0.585, 0.784], ["O", "4e", 0.1484, 0.0722, 0.4522], ["O", "4e", 0.2338, 0.5978, 0.1534], ["O", "4e", 0.2803, 0.0804, 0.8453], ["O", "4e", 0.348, 0.5996, 0.5389], ["O", "4e", 0.4165, 0.0695, 0.2192], ["O", "4e", 0.4578, 0.5749, 0.9]]}}, "notes_on_the_results": {"notes": ["Relaxed CuNb₃O₈: space group P2_1/c, 48 atoms in the primitive cell, 12.60 Å³ per atom, 5.16 g/cm³", "Neighbours: Cu has 6 O (4 at 2.13 to 2.27 and 2 at 2.55 to 2.59 Å) [CuO₆ octahedron, uneven bonds, angles 72 to 110°]. Nb1 has 6 O (5 at 1.87 to 2.11 and 1 at 2.47 Å) [NbO₆ octahedron, uneven bonds, angles 73 to 105°]. Nb2 and Nb3 have 6 O at 1.88 to 2.39 Å [NbO₆ octahedron, uneven bonds, angles 74 to 106°]. O1 and O3 have 2 Nb at 1.94 to 2.09 Å and 1 Cu at 2.13 Å. O2 has 3 Nb (1 at 1.98, 1 at 2.11 and 1 at 2.39 Å, the nearest two 134° apart). O4 and O6 have 2 Nb (1 at 1.87 to 1.88 and 1 at 2.17 to 2.20 Å) and 1 Cu at 2.22 to 2.27 Å. O5 has 3 Nb (1 at 1.94, 1 at 2.14 and 1 at 2.47 Å, the nearest two 133° apart). O7 and O8 have 2 Nb at 1.89 to 2.10 Å (135 to 138° apart) and 1 Cu at 2.55 to 2.59 Å. The shortest Nb–Nb distance is 3.34 Å and Cu–Nb 3.41 Å.", "Formation energy: −2.702 eV per atom, from fcc Cu (space group Fm-3m), bcc Nb (space group Im-3m) and O₂ molecules.", "Magnetism: no moments. No lower state came from starting with parallel or opposed spins.", "Band gap (vdW-DF2): 0.80 eV, indirect, from the zone-boundary point k = (0.5, 0.5, −0.5) to a point near k = (0, 0.29, 0). The least direct gap is 0.86 eV, at a point near k = (0, 0.34, 0). Here k is in the reciprocal axes of the conventional cell."]}, "run_times": {"this_calculation": ["The learned potential PET-MAD, first guess at the structure, which DFT may not use (48 atoms): 20 s on 4 vCPUs (Intel Xeon).", "VASP, vdW-DF2 single point, 5 runs (48 atoms): from 7.8 min (18 k-points, light settings) to 91 min (18 k-points, spin-polarised, light settings) on 32 vCPUs, summing to 3.9 h.", "The learned potential PET-OMat, finite-difference Hessian to precondition DFT's relaxation (48 atoms): 13 s on 4 vCPUs (Intel Xeon).", "VASP, vdW-DF2 relaxation (48 atoms, 18 k-points, 6 steps): 64 min on 32 vCPUs (Intel Xeon).", "VASP, vdW-DF2 single point with band energies (48 atoms, 36 k-points, bands at 138 k-points): 76 min on 32 vCPUs (Intel Xeon).", "Together these used 200 vCPU-hours."]}}